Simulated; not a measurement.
{"formula": "Sr5P8", "space_group": "C2/m", "property": "lattice thermal conductivity", "of": {"temperature_K": 300}, "method": {"name": "the phonons' Boltzmann equation with three-phonon, four-phonon and isotope scattering, and wave-like tunnelling between branches, on forces from r²SCAN+rVV10", "program": "The DFT code, phono3py 4.13 and FourPhonon 1.3, with our own scripts for the force constants", "known_error": "In our test of r²SCAN near 300 K on 44 crystals that are bonded in three dimensions, it lay typically 13% above single crystals' measured values and 50% above polycrystals', and one in ten was off by a factor of 2."}, "notes": ["The conductivity is a mean over directions, for the perfect lattice as it is at 0 K, whether or not that survives to this temperature.", "The force constants were fitted to the forces in 108 randomly displaced supercells, with Born charges found by perturbation theory with r²SCAN.", "The strongest bonds set the cubic forces' share, which says little of a loosely held atom.", "The carriers' medians are weighted by the heat that each mode carries, and that of the free path needn't be the product of the other two. These medians follow whichever modes still carry the heat, so more scattering can raise them.", "Branches are counted from the lowest at each wavevector.", "The phonons' mesh has 630 wavevectors, and a listed mode's share of the heat is that of all its equivalent wavevectors together. The modes nearest Γ also stand for the longer waves that the mesh misses, so their shares, and those of the lowest frequencies, depend on the mesh.", "Tunnelling between branches is in the conductivity, and is left out of the shares of the heat and of the medians.", "An element's sites are numbered in the order in which the structure lists them.", "Wavevectors q are in the reciprocal axes of the conventional cell.", "The remaining notes are on the crystal's structure and ground state.", "The gap in r²SCAN+rVV10 is typically 20 to 30% too narrow, by our tests."], "structure": {"cell": {"a": 7.219, "b": 12.406, "c": 7.826, "beta": 108.19}, "sites": [["Sr", "2a", 0, 0, 0], ["Sr", "4g", 0, 0.3234, 0], ["Sr", "4h", 0, 0.1651, 0.5], ["P", "4i", 0.2891, 0, 0.7391], ["P", "4i", 0.4481, 0, 0.3393], ["P", "8j", 0.2245, 0.3527, 0.7352]], "relaxed_in": "r²SCAN+rVV10", "starting_structure": "a calculated one, made by putting other elements into a structure from the Materials Project or the Crystallography Open Database and relaxing it with the learned potential PET-OMat"}, "values": {"conductivity_W_per_m_K": 2.8, "conductivity_by_axis_W_per_m_K": {"a": 2.8, "b": 2.8, "c": 2.9}, "isotopically_pure_conductivity_W_per_m_K": 2.9, "conductivity_in_100_nm_grains_W_per_m_K": 2.0, "conductivity_by_axis_within_one_100_nm_grain_W_per_m_K": {"a": 1.9, "b": 1.8, "c": 2.2}, "frequency_below_which_heat_is_carried_in_100_nm_grains_cm-1": {"50%": 70, "90%": 134}, "percent_of_heat_by_the_lowest_three_branches_in_100_nm_grains": 50, "lattice_thermal_diffusivity_mm2_per_s": 1.9, "isochoric_heat_capacity_MJ_per_m3_K": 1.46, "heat_carriers": {"median_free_path_nm": 25, "median_speed_km_per_s": 2.5, "median_lifetime_ps": 9.7, "percent_of_heat_capacity_that_carries_half_the_heat": 1.0}, "frequency_below_which_heat_is_carried_cm-1": {"50%": 59, "90%": 122}, "percent_of_heat_by_frequency_cm-1": {"0 to 20": 6, "20 to 40": 30, "40 to 60": 16, "60 to 80": 20, "80 to 100": 9, "100 to 120": 9, "120 to 140": 5, "140 to 160": 2, "over 160": 5}, "percent_of_heat_by_branch": {"1": 21, "2": 21, "3": 19, "4": 10, "5": 3, "6": 2, "7 to 39": 23}, "modes_that_carry_the_most_heat": [{"branch": 3, "at": "q = (1/9, 0, 0)", "equivalent_wavevectors": 2, "frequency_cm-1": 28, "speed_km_per_s": 5.1, "lifetime_ps": 58, "percent_of_heat": 3.7}, {"branch": 1, "at": "q = (1/9, 1/5, 0)", "equivalent_wavevectors": 4, "frequency_cm-1": 22, "speed_km_per_s": 2.8, "lifetime_ps": 100, "percent_of_heat": 3.5}, {"branch": 3, "at": "q = (0, 1/5, 0)", "equivalent_wavevectors": 2, "frequency_cm-1": 29, "speed_km_per_s": 5.4, "lifetime_ps": 40, "percent_of_heat": 2.9}, {"branch": 1, "at": "q = (0, 1/5, 0)", "equivalent_wavevectors": 2, "frequency_cm-1": 14, "speed_km_per_s": 2.6, "lifetime_ps": 160, "percent_of_heat": 2.9}, {"branch": 1, "at": "q = (0, 1/5, 1/7)", "equivalent_wavevectors": 4, "frequency_cm-1": 24, "speed_km_per_s": 2.9, "lifetime_ps": 60, "percent_of_heat": 2.3}, {"branch": 1, "at": "q = (1/9, 0, −1/7)", "equivalent_wavevectors": 2, "frequency_cm-1": 18, "speed_km_per_s": 2.5, "lifetime_ps": 120, "percent_of_heat": 2.2}, {"branch": 2, "at": "q = (1/9, 0, −1/7)", "equivalent_wavevectors": 2, "frequency_cm-1": 21, "speed_km_per_s": 2.9, "lifetime_ps": 85, "percent_of_heat": 2.1}, {"branch": 3, "at": "q = (1/9, 1/5, 0)", "equivalent_wavevectors": 4, "frequency_cm-1": 43, "speed_km_per_s": 5.5, "lifetime_ps": 15, "percent_of_heat": 1.9}], "heat_capacity_weighted_anharmonic_linewidth_percent_of_frequency": 1.8, "cubic_forces_at_classical_thermal_displacements_percent_of_harmonic": 18, "four_phonon_percent_of_heat_carrying_phonons_scattering": 13, "tunnelling_percent_of_conductivity": 5}, "ground_state": {"method": "r²SCAN+rVV10", "program": "dft", "energy_above_hull_meV_per_atom": 5, "magnetic_order": "none"}, "notes_on_the_results": {"notes": ["The conductivity would be 23% higher without four-phonon scattering, and unchanged in the relaxation-time approximation.", "Our own correction for the longest sound waves, which phono3py's mesh samples poorly, gives 12% of the conductivity.", "The grains' walls are taken to scatter every phonon. The conductivity in grains includes 0.14 W/(m K) of tunnelling, which was calculated again with the walls' scattering added to the modes' widths. The values by axis within one grain include tunnelling.", "Tunnelling isn't calculated again for the mean values without four-phonon scattering and with one isotope of each element, but is held at 0.14 W/(m K).", "By the fitted force constants, the lowest optical mode at Γ is 50 cm⁻¹, with 92% of its kinetic energy on Sr (78% on Sr1); and the lowest mode of the waves that double the cell, at q = (0, 0, 1/2), is 43 cm⁻¹, with 99% of its kinetic energy on Sr (80% on Sr1 and 19% on Sr2). A mode can be low because its atoms are heavy, so these shares needn't show which atom is held most loosely.", "A separate calculation of its harmonic spectrum, by frozen waves, found no imaginary mode at its own wavevectors."]}, "run_times": {"this_property": ["Drawing of randomly displaced supercells: 2 s on 4 vCPUs (Intel Xeon).", "r²SCAN+rVV10 single point, 60 runs: from 14 s (39 atoms, 2×2×2 k-mesh) to 1.9 min (65 atoms, 9 k-points) on 4 vCPUs, summing to 37 min.", "r²SCAN+rVV10 single point, 36 runs: from 5 s (39 atoms, 2×2×2 k-mesh) to 24 s (65 atoms, 12 k-points) on 16 vCPUs, summing to 7.5 min.", "r²SCAN+rVV10 single point, 16 runs: from 3 s (65 atoms, 4 k-points) to 3 s (65 atoms, 6 k-points) on one H100 GPU, summing to 50 s.", "r²SCAN DFPT permittivity and Born charges with their ground state (13 atoms, 84 k-points, further k-points of its own for the field's response): 5 s on one H100 GPU.", "phono3py and FourPhonon, phonon Boltzmann transport with three-phonon scattering and randomly sampled four-phonon processes, after a fit of force constants to given forces (13 atoms, 630 three-phonon q-points): 9.3 min on 16 vCPUs (AMD EPYC).", "Together these used 7.0 vCPU-hours and 56 s of an H100."]}}